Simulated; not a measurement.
{"property": "migration barrier, by several methods", "host": "Ga2O3", "host_structure": "β-phase", "defect": "interstitial In", "charge": 3, "unpaired_electrons": 0, "definition": "The highest point of the lowest path that was found on which the guest can travel without end in at least one direction, counted from the defect's lowest form (a form is a relaxed local minimum), at a fixed charge and spin. As for diffusion in equilibrium, the path needn't pass through that form, though a guest that starts there has to get out of it first. The guest may take a host atom's site while that atom stays beside it (within 3.3 Å for the lowest form, unless the path has a lower one, and about 4.5 Å on the way, or 0.3 Å more in the larger cell). It leaves out the energy to form the defect, and any trapping at others. That path is r²SCAN's, for travel along [0 1 0]. A rough first look in r²SCAN tried the charges +3 and +1. This one was taken as the lowest of those over part of the gap. It needn't be the stable one at a given Fermi level.", "in_every_method": "The structures are r²SCAN's, in fixed supercells on the host's r²SCAN lattice, and the other methods' values are at those. A method shares the doubts of those that it builds on. There is no zero-point, thermal or spin–orbit term, and the two functionals have no added dispersion term. The values are for supercells with no spin polarisation, and a state with opposite moments on two parts of the defect can be lower. A charged cell has a uniform background, and no correction, which would nearly cancel in a barrier.", "check_against_measurements": "The only measured barriers of interstitials in oxides were of H, Li and He in TiO₂, SnO₂ and In₂O₃. The methods agreed far better with each other than with those. The search can miss a lower form or path, which no later method would mend, and a measured barrier can include trapping or be along a harder direction.", "methods": [{"method": "r²SCAN", "program": "dft", "how": "Plane-wave PAW DFT, on the host's r²SCAN lattice, with the supercell fixed and all atoms free. Forms were relaxed from many starts and joined by climbing-image elastic bands, in r²SCAN at 420 eV, in 90 sites with one mean-value k-point. The search then went on from its low forms and hops in 240 sites with one mean-value k-point. In all it took 235 relaxations and 225 bands in r²SCAN. r²SCAN's barrier is from single points on the deciding structures, at 520 eV with 2×2×2 k-points. Those runs were made earlier, and aren't among the times below.", "known_error": "It missed 5 measured barriers in oxides by 0.42 eV on average (at worst 1.16 too low).", "doubts": ["Some of these results are doubtful; see the notes after them."], "barrier_eV": 0.99, "notes_on_the_results": {"doubts": ["In r²SCAN a form with the displaced host atom further from the guest, or the host further rearranged, lies up to 0.2 eV below the lowest compact form. It isn't the zero here, so the barrier may be too low by that much, or the defect may break up before it travels."]}}, {"method": "HSE06", "program": "dft", "how": "r²SCAN's value, plus the change from r²SCAN to HSE06 in self-consistent single points, in 90 sites at 520 eV with one mean-value k-point.", "known_error": "It missed 5 measured barriers in oxides by 0.44 eV on average (at worst 1.17 too low).", "barrier_eV": 0.98}, {"method": "RPA+ on r²SCAN's orbitals", "program": "dft", "how": "r²SCAN's value, plus the change from r²SCAN to exact exchange with random-phase correlation and a local short-range correction, evaluated once on r²SCAN's orbitals. That is for the whole cell of 90 sites at 500 eV, without the cores' correlation, at the one k-point (½, ½, 0).", "known_error": "It missed 5 measured barriers in oxides by 0.47 eV on average (at worst 1.16 too low). Another k-point moved its change by up to 0.24 eV in a test with a small gap, and by 0.03 or less in four others.", "barrier_eV": 1.01, "each_run_with_its_scf": ["22.8 minutes on 32 vCPUs, with 25 GiB", "18.7 minutes on 32 vCPUs, with 25 GiB"]}, {"method": "RPA+ on HSE06's orbitals", "program": "dft", "how": "HSE06's value, plus the change from HSE06 to exact exchange with random-phase correlation and a local short-range correction, evaluated once on HSE06's orbitals. That is for the whole cell of 90 sites at 500 eV, without the cores' correlation, at the one k-point (½, ½, 0).", "known_error": "It missed 5 measured barriers in oxides by 0.47 eV on average (at worst 1.16 too low). Other k-points moved its change by up to 0.05 eV in five hops in Si and Ge.", "barrier_eV": 1.01, "each_run_with_its_scf": ["29.4 minutes on 32 vCPUs, with 34 GiB", "29.1 minutes on 32 vCPUs, with 34 GiB"]}, {"method": "CCSD(T) embedded in RPA+", "program": "dft", "how": "The value in RPA+ on HSE06's orbitals, plus the change when coupled cluster with singles, doubles and perturbative triples replaces it for a region around the defect, in the same cell and at the same k-point. It keeps about 8 to 11 virtual natural orbitals for each occupied one, with an MP2 correction for more. The rest of the crystal stays in RPA+.", "known_error": "It missed 5 measured barriers in oxides by 0.46 eV on average (at worst 1.13 too low). A larger region or more virtual orbitals moved it by up to 0.03 eV in five simple closed-shell hops.", "why_null": "It wasn't run, since a region of whole shells, with all the nearest neighbours of the atoms that change, would have over about 48 occupied orbitals, the limit that was set for these machines' memory.", "barrier_eV": null}], "structures": {"about": "r²SCAN's places in the smaller cell, in Å, of the atoms near the change, at the minimum and then at the saddle, where like atoms are paired by nearness. The saddle needn't lie beside the minimum, so the arrows needn't show a single hop, and an atom's periodic image may be nearer to the guest than the place that is shown.", "unit_cell_ang": [[12.255, 0.0, 0.0], [0.0, 3.039, 0.0], [-1.386, 0.0, 5.64]], "supercell_ang": [[0.0, -9.117, 0.0], [7.513, -4.558, -5.64], [10.869, 0.0, 5.64]], "atoms": ["In 0.00 0.00 0.00 → -0.15 0.34 -2.33", "Ga 2.58 4.56 -3.79 → 3.68 4.52 -4.39", "Ga 5.37 4.56 -4.07 → 6.87 4.59 -5.00", "Ga 1.01 1.61 -2.31 → 2.15 1.69 -2.98", "O 0.43 1.51 -4.00 → 0.56 1.49 -3.94", "O 1.97 3.17 -2.00 → 2.01 3.02 -1.77", "O 4.14 4.56 -2.75 → 4.26 4.53 -2.66", "O 5.23 4.56 -5.87 → 4.95 4.51 -5.75", "O 2.67 6.08 -4.80 → 2.69 6.06 -4.69", "O 2.67 3.04 -4.80 → 2.74 2.89 -4.59", "O 1.78 0.00 -1.72 → 1.94 0.12 -1.87", "O 6.55 6.01 -3.86 → 6.50 6.12 -3.86", "O 6.55 3.10 -3.86 → 6.55 3.00 -3.96", "O -0.33 1.77 -1.00 → -0.61 1.52 -0.73", "O 4.08 1.53 -2.67 → 4.07 1.50 -2.72", "O 0.63 4.56 -3.88 → 0.51 4.51 -3.93", "O 1.62 0.00 1.14 → 1.29 0.02 0.90", "O -1.90 0.00 -2.70 → -2.12 0.02 -2.76", "O -0.33 -1.77 -1.00 → -0.35 -1.38 -0.99", "O 1.97 5.95 -2.00 → 1.98 5.86 -1.72", "O 2.71 0.00 -4.71 → 2.78 0.10 -4.69", "O 0.43 -1.51 -4.00 → 0.59 -1.42 -3.87", "Ga 3.68 1.54 -4.48 → 4.04 1.48 -4.60", "Ga 0.71 4.56 -2.01 → 0.90 4.43 -2.14", "Ga 1.01 -1.61 -2.31 → 1.60 -1.66 -2.34", "Ga 3.84 2.99 -1.41 → 3.90 3.11 -1.39", "Ga 0.78 6.15 -5.22 → 0.80 6.06 -5.10", "Ga 0.77 2.97 -5.22 → 0.77 3.07 -5.20", "Ga -2.30 1.54 -1.58 → -2.50 1.60 -1.34", "Ga 3.82 0.00 -1.52 → 3.88 -0.02 -1.38", "Ga -2.30 -1.54 -1.58 → -2.30 -1.56 -1.57", "Ga 6.90 7.61 -5.05 → 6.93 7.60 -5.07", "Ga 6.90 1.50 -5.05 → 7.05 1.52 -5.15", "Ga 7.14 3.03 -2.06 → 7.06 3.04 -2.17", "Ga 7.14 6.09 -2.06 → 7.07 6.09 -2.12", "Ga 3.68 7.58 -4.48 → 3.68 7.60 -4.47", "O 0.99 4.56 -6.47 → 0.98 4.55 -6.49", "Ga 0.83 0.00 -5.14 → 0.88 0.00 -5.27", "Ga 3.84 6.13 -1.41 → 3.90 5.98 -1.46", "O -1.94 3.09 -2.69 → -1.97 2.97 -2.68", "Ga 2.49 -1.60 1.28 → 2.30 -1.48 1.20", "Ga 2.49 1.60 1.28 → 2.28 1.54 1.16", "O 3.68 1.53 -0.13 → 3.68 1.52 -0.11", "Ga -2.38 0.00 -4.47 → -2.51 -0.01 -4.60"]}, "run_times": ["r²SCAN single point, in the DFT code, 2 runs (91 atoms): 8 s each on 16 vCPUs (AMD EPYC).", "HSE06 single point, in the DFT code, 2 runs (91 atoms): 38 to 42 s each on 16 vCPUs (AMD EPYC).", "RPA+ single point on r²SCAN's orbitals, in the DFT code, 2 runs (91 atoms): 1,122 to 1,367 s each on 32 vCPUs (AMD EPYC).", "RPA+ single point on HSE06's orbitals, in the DFT code, 2 runs (91 atoms): 1,751 to 1,762 s each on 32 vCPUs (AMD EPYC)."]}